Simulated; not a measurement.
{"title": "Be (adatom) + Ga (top layer) → Be (top layer) + Ga (adatom), on GaN(10-10), with its path", "sort": "an adatom's exchange into the top layer", "process": "epitaxy on GaN from the vapour, or its doping, pretreatment or contamination", "equation": "Be (adatom) + Ga (top layer) → Be (top layer) + Ga (adatom)", "surface": "GaN(10-10): the unreconstructed m-plane. It is clean. Before the step it holds one adatom, in the lowest place that was found outside the top layer. The displaced atom ends wherever the lowest path that was found leaves it, which needn't be its own lowest place.", "series": [{"series": "an adatom's exchange into the top layer, as the dopant changes (its sublattice: cation sites; crystal: GaN; face: (10-10); cover: none)", "what_changes": "the dopant", "here": "Be"}, {"series": "an adatom's exchange into the top layer, as the crystal changes (dopant: Be; its sublattice: cation sites; face: (10-10); cover: none)", "what_changes": "the crystal", "here": "GaN"}, {"series": "an adatom's exchange into the top layer, as the face changes (dopant: Be; its sublattice: cation sites; crystal: GaN; cover: none)", "what_changes": "the face", "here": "(10-10)"}], "method": {"slab": "The slab has 6 atomic layers, and was built at the bulk's r²SCAN+rVV10 lattice constants. Its lowest two layers are held, as is the underside's ending of H. The top's reconstruction and cover were chosen, and weren't tested against others. For this record DFT relaxed all but the 48 held atoms of the slab's 113 (BeGa₄₈N₄₈H₁₆), in a periodic cell of 12.71 by 10.35 Å at 90° (1.32 nm²) that is 22.5 Å high.", "dft": "Plane-wave PAW DFT in our DFT code, with a cutoff of 510 eV (around which the plane waves fade out), a 2×2 mesh of k-points shifted from Γ by 0.5 and 0.5 of a step, Gaussian smearing of 0.02 eV and a dipole correction. Structures were converged on r²SCAN+rVV10's own forces, to 0.03 eV/Å unless a doubt says otherwise, by our optimiser, in which a learned potential only chooses the next point. Each energy is then a single point with a search for lower electronic states, magnetic ones included. The values in HSE06-D3(BJ), rev-vdW-DF2, RPBE and ωB97M-V are such single points on r²SCAN+rVV10's structures, and not those methods' own minima or saddles. RPBE has no dispersion term, so can put a state that dispersion binds, as it does a large adsorbed molecule, far too high.", "search": "Paths were searched with the potential PET-MAD (PET-MAD-S 1.6, learned from r²SCAN without spin), with D3(BJ) added. It relaxed 30 chains of images to 6 given ends, and found 30 paths, repeats included. 3 of the lowest paths were then tried in DFT. The record gives one that runs downhill from the gas if there is one, and otherwise the lowest, preferring those without side reactions. Each saddle has a negative curvature in DFT, and was followed down on both sides. A lower path, or another reaction altogether, may exist.", "zero_point_terms": "They are harmonic, from the vibrations of 6 atoms at and around the reacting bonds, with all the others held. Each is for r²SCAN+rVV10's own states, and needn't suit a method whose value is between others.", "warnings": "The optimiser's points go through the program's interface for dynamics, which can warn of a trajectory's energy whenever the search jumps to an unrelated structure. A real change of electronic state at a given structure shows against its single point, and is then listed as a doubt."}, "known_errors": ["This sort of step hasn't been checked against measurements. Where 17 of our saddles' energies from the gas were set against experiments, mostly for small molecules on silicon and metals, r²SCAN+rVV10 was off by 0.38 eV on average (70% of their mean size), and too low in 16. On the same structures the error was 0.30 eV (55%) in rev-vdW-DF2, 0.28 eV (51%) in RPBE.", "In 94 random steps of this kind, a second search with two to four times the tries found a path more than 0.1 eV lower, or one with no barrier, in 6, where barriers averaged 1.0 eV. Six slower ones hadn't ended, and neither search can find a mechanism that wasn't among its routes.", "On our structures, mostly of non-metals, VASP's single points repeated 133 of r²SCAN+rVV10's barriers to 0.008 eV on average (1% of their mean size), and 159 reaction energies to 0.012 eV (1%). A finer k-mesh moved such values by under 0.01 eV on average (under 1%), and by 0.17 eV at most.", "Energies are electronic ones, extrapolated to no smearing, with no zero-point, thermal or entropy terms and no spin–orbit coupling. They hold for this slab and coverage, and the slab's size wasn't varied for this case."], "reacting_bonds": {"site_and_mechanism": "the Be adatom takes a top Ga atom's place, and pushes it out onto the surface"}, "outcome": "One saddle was found on the path.", "values": [{"quantity": "barrier", "definition": "The energy of the saddle less that of the surface before the step.", "eV": {"r²SCAN+rVV10": 0.47, "HSE06-D3(BJ)": 0.49, "rev-vdW-DF2": 0.43, "RPBE": 0.42, "ωB97M-V": 0.52}, "agreement": "The slab's 4 methods with dispersion span 0.09 eV, or 19% of r²SCAN+rVV10's value.", "zero_point_term_to_add_eV": {"r²SCAN+rVV10": -0.03}}, {"quantity": "reverse barrier", "definition": "The energy of the saddle less that of the path's end.", "eV": {"r²SCAN+rVV10": 2.33, "HSE06-D3(BJ)": 2.49, "rev-vdW-DF2": 2.59, "RPBE": 2.67, "ωB97M-V": 2.61}, "agreement": "The slab's 4 methods with dispersion span 0.28 eV, or 12% of r²SCAN+rVV10's value.", "zero_point_term_to_add_eV": {"r²SCAN+rVV10": -0.04}}, {"quantity": "reaction energy", "definition": "The energy of the path's end less that of the surface before the step. It's negative where the step releases energy. The product is the minimum in which this path ends, and may not be the lowest.", "eV": {"r²SCAN+rVV10": -1.86, "HSE06-D3(BJ)": -2.0, "rev-vdW-DF2": -2.16, "RPBE": -2.25, "ωB97M-V": -2.09}, "agreement": "The slab's 4 methods with dispersion agree on the sign, and span 0.30 eV, or 16% of r²SCAN+rVV10's value. RPBE, without dispersion, has the same sign as r²SCAN+rVV10.", "zero_point_term_to_add_eV": {"r²SCAN+rVV10": 0.01}}], "rate_constants": {"about": "log₁₀ of rates in s⁻¹ over one saddle at one site, by harmonic transition-state theory. Each takes its method's energies, and r²SCAN+rVV10's quantum vibrations of the atoms that the zero-point terms cover, with those under 50 cm⁻¹ raised to that. The spread is that of the methods with dispersion. It isn't the whole error, since tunnelling, other paths, anharmonic motion and the other atoms' entropy are left out. None is given where a barrier is too low for the theory, or from a molecule that the method binds by under 3kT. They haven't been checked against measurements, and aren't rates of growth or etching.", "tables": [{"of": "From the surface before the step over the saddle.", "rates": [{"celsius": 700, "log10_per_second": {"r²SCAN+rVV10": 10.6, "HSE06-D3(BJ)": 10.6, "rev-vdW-DF2": 10.8, "RPBE": 10.9, "ωB97M-V": 10.4}, "spread_in_decades": 0.4}, {"celsius": 900, "log10_per_second": {"r²SCAN+rVV10": 11.0, "HSE06-D3(BJ)": 11.0, "rev-vdW-DF2": 11.2, "RPBE": 11.2, "ωB97M-V": 10.8}, "spread_in_decades": 0.4}, {"celsius": 1100, "log10_per_second": {"r²SCAN+rVV10": 11.3, "HSE06-D3(BJ)": 11.3, "rev-vdW-DF2": 11.5, "RPBE": 11.5, "ωB97M-V": 11.1}, "spread_in_decades": 0.4}]}, {"of": "Backwards from the path's end over the saddle.", "rates": [{"celsius": 700, "log10_per_second": {"r²SCAN+rVV10": 0.4, "HSE06-D3(BJ)": -0.5, "rev-vdW-DF2": -1.0, "RPBE": -1.4, "ωB97M-V": -1.1}, "spread_in_decades": 1.5}, {"celsius": 900, "log10_per_second": {"r²SCAN+rVV10": 2.4, "HSE06-D3(BJ)": 1.7, "rev-vdW-DF2": 1.3, "RPBE": 1.0, "ωB97M-V": 1.2}, "spread_in_decades": 1.2}, {"celsius": 1100, "log10_per_second": {"r²SCAN+rVV10": 3.9, "HSE06-D3(BJ)": 3.3, "rev-vdW-DF2": 2.9, "RPBE": 2.6, "ωB97M-V": 2.8}, "spread_in_decades": 1.1}]}]}, "notes": ["Where two minima follow each other on the path, the saddle between them wasn't located. They can differ in conformation or in bonding.", "HSE06-D3(BJ)'s values are less sure, since the program warned of intermediate 1 (dispersion reference change)."], "states": {"about": "All of these are r²SCAN+rVV10's, unless a key names another method. An atom's number is its place in the cell, and a bonded neighbour is any atom within about 1.3 times the sum of the covalent radii, which at a saddle can be a mere contact. Energies count from the surface before the step, with any arriving gas far away. An imaginary wavenumber is from DFT's curvature along a direction that the optimiser's model gave, so its size is a lower limit. A slab's gap and edges are those of the whole thin slab at its k-points, surface states and underside included, so they aren't the material's own. Those points omit Γ, so they can overstate even the slab's gap, and serve only to compare states. The dipole is the whole cell's, and is positive where its positive end is on top.", "in_order": [{"state": "the surface before the step", "is": "a minimum", "energy_eV": 0.0, "bonded_neighbours_Å": {"Be113": "N14 1.55, Ga2 2.25, Ga19 2.65, Ga18 2.65", "Ga2": "N6 1.88, N23 2.08, N22 2.09, Be113 2.25"}, "bader_charges_e": {"Be113": 1.33, "Ga2": 0.66}, "gap_eV": {"r²SCAN+rVV10": 1.98, "HSE06-D3(BJ)": 2.72}, "band_edges_from_the_vacuum_eV": {"r²SCAN+rVV10": {"highest_filled": -5.07, "lowest_empty": -3.09}, "HSE06-D3(BJ)": {"highest_filled": -5.4, "lowest_empty": -2.68}}, "dipole_e_Å": 0.27}, {"state": "the path's start", "is": "a minimum", "energy_eV": 0.0}, {"state": "the saddle", "is": "a saddle", "energy_eV": 0.47, "imaginary_wavenumber_per_cm": 170, "bonded_neighbours_Å": {"Be113": "N14 1.59, N22 2.08", "Ga2": "N6 1.83, N23 2.19, N22 2.44"}, "bader_charges_e": {"Be113": 1.61, "Ga2": 0.42}, "gap_eV": {"r²SCAN+rVV10": 2.01, "HSE06-D3(BJ)": 2.69}, "dipole_e_Å": 0.17, "other_bonds_since_the_reactants": "N22–Be113 formed"}, {"state": "intermediate 1", "is": "a minimum", "energy_eV": -0.33, "bonded_neighbours_Å": {"Be113": "N22 1.68, N23 1.68, N14 1.92, Ga2 2.68", "Ga2": "N6 1.83, Be113 2.68"}, "bader_charges_e": {"Be113": 1.71, "Ga2": 0.52}, "gap_eV": {"r²SCAN+rVV10": 2.3, "HSE06-D3(BJ)": 2.99}, "dipole_e_Å": 0.13, "other_bonds_since_the_reactants": "N22–Be113 and N23–Be113 formed, and N14–Be113 lengthened by over a fifth, and Ga2–N22 and Ga2–N23 parted"}, {"state": "the path's end", "is": "a minimum", "energy_eV": -1.86, "bonded_neighbours_Å": {"Be113": "N6 1.68, N23 1.69, N22 1.69", "Ga2": "N6 1.92, Ga26 3.12"}, "bader_charges_e": {"Be113": 1.73, "Ga2": 0.61}, "gap_eV": {"r²SCAN+rVV10": 2.57, "HSE06-D3(BJ)": 3.33}, "dipole_e_Å": 0.22, "other_bonds_since_the_reactants": "N6–Be113, N22–Be113 and N23–Be113 formed, and Ga2–N22, Ga2–N23, Ga2–Be113 and N14–Be113 parted"}]}, "structures": {"about": "Positions in Å of the reacting groups and the atoms that hold them, with the vacuum along +z. The slab is periodic in its plane, so two bonded atoms may be printed a cell apart. The minima and saddles are r²SCAN+rVV10's.", "the path's start": "Ga2 4.77 2.59 14.14; N6 4.77 4.45 13.93; N14 4.77 -0.65 13.98; Ga18 3.10 0.01 13.00; Ga19 6.43 0.01 13.00; N22 3.17 1.92 12.97; N23 6.36 1.92 12.97; Ga26 3.22 5.08 13.11; Be113 4.77 0.51 15.00", "the saddle": "Ga2 4.93 2.88 14.41; N6 4.80 4.65 13.97; N14 4.69 -0.56 13.88; Ga18 3.00 -0.10 12.87; Ga19 6.40 0.06 13.02; N22 3.19 1.81 13.07; N23 6.37 1.98 13.01; Ga26 3.22 5.11 13.11; Be113 4.36 0.86 14.50", "the path's end": "Ga2 4.73 4.77 15.69; N6 4.76 4.31 13.83; N14 4.77 -0.67 13.90; Ga18 3.21 0.02 13.09; Ga19 6.33 0.02 13.10; N22 3.30 1.96 13.00; N23 6.23 1.96 13.00; Ga26 3.17 5.09 13.02; Be113 4.77 2.68 13.43"}, "run_times": ["relaxations with the learned potential PET-MAD and D3(BJ), 5 runs (113 atoms): 60 to 123 s each on 8 vCPUs (AMD EPYC).", "r²SCAN+rVV10 relaxation in our DFT code, with the learned potential PET-MAD choosing the steps, 5 runs (113 atoms): 77 to 328 s each on 16 vCPUs (AMD EPYC, Intel Xeon).", "r²SCAN+rVV10 single point in our DFT code, with a search for lower electronic states, 9 runs (113 atoms): 140 to 228 s each on 16 vCPUs (AMD EPYC, Intel Xeon).", "search for the step's paths with the learned potential PET-MAD and D3(BJ) (113 atoms): 3,938 s on 16 vCPUs (AMD EPYC).", "r²SCAN+rVV10 search for saddles and their ends in our DFT code, with the learned potential PET-MAD choosing the steps (113 atoms): 1,839 s on 16 vCPUs (AMD EPYC).", "rev-vdW-DF2 single point in our DFT code, with a search for lower electronic states (113 atoms): 124 s on 16 vCPUs (AMD EPYC).", "RPBE single point in our DFT code, with a search for lower electronic states (113 atoms): 98 s on 16 vCPUs (AMD EPYC).", "HSE06-D3(BJ) single point in our DFT code, with a search for lower electronic states (113 atoms): 22 s on one H200.", "ωB97M-V single point in our DFT code, with a search for lower electronic states (113 atoms): 52 s on one H200.", "rev-vdW-DF2 single points on 3 structures in our DFT code, with a search for lower electronic states (113 atoms): 472 s on 16 vCPUs (Intel Xeon).", "RPBE single points on 3 structures in our DFT code, with a search for lower electronic states (113 atoms): 302 s on 16 vCPUs (AMD EPYC).", "HSE06-D3(BJ) single points on 3 structures in our DFT code, with a search for lower electronic states (113 atoms): 58 s on one H200.", "ωB97M-V single points on 3 structures in our DFT code, with a search for lower electronic states (113 atoms): 174 s on one H200.", "r²SCAN+rVV10 force constants by finite differences in our DFT code, 4 runs (113 atoms): 787 to 954 s each on 16 vCPUs (AMD EPYC, Intel Xeon)."]}